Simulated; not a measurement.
{"formula": "PtAu5", "space_group": "Cmmm", "property": "plasma frequency and Fermi velocity", "method": {"name": "r²SCAN", "program": "The DFT code and BoltzTraP2 26.3.1", "known_error": "In our tests on 28 metals, its plasma frequencies missed the measured ones by 13% in the median and were mostly too high, most of all in the magnets Fe and FeSn, at 1.7 and 2.6 times the measured."}, "notes": ["BoltzTraP2 interpolated the bands from 2276 irreducible k-points. The sums over the Fermi surface are at 300 K, without spin–orbit coupling. The plasma frequency is Drude's, unscreened. All electrons are taken to have one mean free path λ, which isn't calculated. Correlations that make electrons heavier are left out."], "caution": "The crystal's structure or ground state is in some doubt; see the notes after the results.", "values": {"plasma_frequency_eV": 7.63, "rms_fermi_velocity_1e5_m_per_s": 11.4, "resistivity_times_mean_free_path_1e-16_ohm_m2": 9.75, "lowest_plasma_frequency_eV": 7.4, "highest_plasma_frequency_eV": 7.86, "resistivity_times_mean_free_path_along_best_axis_1e-16_ohm_m2": 9.08, "resistivity_times_mean_free_path_along_worst_axis_1e-16_ohm_m2": 10.4}, "structure": {"cell": {"a": 4.893, "b": 8.666, "c": 4.884}, "sites": [["Pt", "2a", 0, 0, 0], ["Au", "2c", 0.5, 0, 0.5], ["Au", "4i", 0, 0.3328, 0], ["Au", "4j", 0, 0.1645, 0.5]], "relaxed_in": "r²SCAN", "starting_structure": "a calculated one from the Alexandria database"}, "ground_state": {"method": "r²SCAN", "program": "dft", "energy_above_hull_meV_per_atom": 30, "magnetic_order": "none"}, "notes_on_the_results": {"notes": ["The plasma frequency is 7.86 eV along b, 7.61 along a and 7.40 along c, with a root mean square of 7.63. On their own k-mesh, these sums have 0.30 states per eV and atom at the Fermi level.", "The resistivity times λ is 9.08 × 10⁻¹⁶ Ω m² along b, 9.86 along a and 10.4 along c, with a harmonic mean of 9.75.", "The remaining notes are on the crystal's structure and ground state.", "Another structure of this formula, one from Alexandria in space group Cmmm too but with its atoms arranged differently, lies 16 meV per atom below the crystal."]}, "run_times": {"this_property": ["r²SCAN single point with band energies (6 atoms, 448 k-points, bands at 120 k-points): 13 s on 4 vCPUs (AMD EPYC).", "r²SCAN single point with band energies, 7 runs (6 atoms, 448 k-points): from 4 s (bands at 323 k-points) to 17 s (bands at 320 k-points) on 16 vCPUs, summing to 67 s.", "BoltzTraP2, band interpolation and Boltzmann transport, 4 runs (6 atoms, 5 bands): from 11 s (323 irreducible k-points) to 38 s (2,276 irreducible k-points) on 4 vCPUs (AMD EPYC), summing to 74 s.", "Together these used 24 vCPU-minutes."]}}